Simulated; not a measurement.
{"formula": "Ca3Bi2O", "space_group": "Cmcm", "property": "Bader charges", "method": {"name": "r²SCAN+rVV10, with Bader's analysis of the density", "program": "our DFT code", "known_error": "In our tests on over 100 crystals, our DFT code's and VASP's mean charges of an element differed by 0.01 e in the median, and by about 0.3 e at most, in perchlorates, where our DFT code's match a calculation with all the electrons."}, "notes": ["Sites are numbered by element in the order of the structure's list, and are given only where an element's atoms differ by 0.05 e or more.", "A Bader charge is not an oxidation state: in a salt it's usually smaller, and in an alloy it also counts how the atoms share the space.", "Our own script averages the atoms' charges, and gives any maximum of the density on a bond between two like atoms of a non-metal or metalloid to those atoms.", "Electrons between the atoms, as in an electride, count as an atom's unless the density has a maximum there.", "The values leave out spin–orbit coupling."], "structure": {"cell": {"a": 3.694, "b": 24.343, "c": 7.025}, "sites": [["Ca", "4c", 0, 0.2033, 0.25], ["Ca", "8f", 0, 0.4039, 0.5041], ["Bi", "4c", 0, 0.0016, 0.25], ["Bi", "4c", 0, 0.818, 0.25], ["O", "4c", 0, 0.6498, 0.25]], "relaxed_in": "r²SCAN+rVV10", "starting_structure": "a calculated one from the Alexandria database"}, "values": {"mean_charges_e": {"Ca": 1.42, "Bi": -1.38, "O": -1.51}, "charges_of_unlike_sites_e": {"Ca1": 1.48, "Ca2": 1.39, "Bi1": -1.17, "Bi2": -1.59}, "mean_basin_volumes_Å3": {"Ca": 14.8, "Bi": 47.9, "O": 17.9}}, "ground_state": {"method": "r²SCAN+rVV10", "program": "our DFT code", "energy_above_hull_meV_per_atom": 38, "magnetic_order": "none"}, "run_times": {"this_property": ["Our DFT code, r²SCAN+rVV10 single point with Bader charges (12 atoms, 360 k-points): 16 s on 16 vCPUs (AMD EPYC)."]}}